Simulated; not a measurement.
{"formula": "CuBF4", "space_group": "P2_1/c", "property": "effective masses", "method": {"name": "r²SCAN without spin–orbit coupling or phonons, as the bare bands' conductivity masses, averaged over each edge's carriers at 300 K", "program": "The DFT code and BoltzTraP2 26.3.1"}, "notes": ["A carrier's mass is the harmonic mean over directions.", "The distance to the next band is the least at one k-point, among the states within 0.1 eV of the edge.", "A density-of-states mass gives the effective density of states at 300 K, and can lie under the conductivity mass where a band isn't parabolic.", "Values are capped at 50 mₑ. A heavier mass is only rough, and the interpolation's noise can make it far too light.", "Coordinates of k are in the reciprocal axes of the conventional cell.", "The remaining notes are on the crystal's structure and ground state.", "r²SCAN puts Cu's and Ag's filled d levels too high, so such a compound's gap is typically 1 to 2 eV too narrow, and can close."], "caution": "Some of these results are doubtful; see the notes after them.", "values": {"electron_mass_mₑ": 1.2, "electron_masses_by_direction_mₑ": {"along b": 1.0, "along a": 1.1, "normal to the ab plane": 1.5}, "electron_density_of_states_mass_mₑ": 1.2, "effective_density_of_conduction_states_at_300_K_per_cm3": 3.2e+19, "conduction_bottom_at": "Γ", "distance_to_the_next_conduction_band_eV": 0.58, "hole_mass_mₑ": 38, "hole_masses_by_direction_mₑ": {"along b": 29, "at 10° from the normal to the ab plane": 33, "at 10° from a": "over 50"}, "hole_density_of_states_mass_mₑ": 17, "effective_density_of_valence_states_at_300_K_per_cm3": 1.8e+21, "valence_top_at": "zone-boundary point k = (0.5, 0, 0)", "distance_to_the_next_valence_band_eV": 0.0}, "structure": {"cell": {"a": 4.737, "b": 9.16, "c": 7.299, "beta": 115.96}, "sites": [["Cu", "4e", 0.0208, 0.0301, 0.1761], ["B", "4e", 0.3198, 0.1755, 0.6499], ["F", "4e", 0.0534, 0.1483, 0.4729], ["F", "4e", 0.3044, 0.0986, 0.8166], ["F", "4e", 0.3365, 0.1727, 0.1971], ["F", "4e", 0.4085, 0.6364, 0.8626]], "relaxed_in": "r²SCAN", "starting_structure": "a calculated one from the Alexandria database"}, "ground_state": {"method": "r²SCAN", "program": "dft", "energy_above_hull_meV_per_atom": 70, "magnetic_order": "none"}, "notes_on_the_results": {"notes": ["Holes, whose edge lies at the zone-boundary point k = (0.5, 0, 0): 28.6 mₑ along b, 33.1 at 10° from the normal to the ab plane and 71 at 10° from a, with a harmonic mean of 37.9. Their density-of-states mass, with all bands and valleys, is 17.0 mₑ. At the edge's own wavevector, the next band lies 0.10 eV lower. Among the states within 0.1 eV of the edge, that vertical distance falls to zero.", "The gap of these bands, 1.71 eV, is well under HSE06's with spin–orbit coupling, 3.38, so their edges may be other states than the real ones, or have other shapes."], "on_the_method": {"known_error": "We have no test on bands as narrow as its holes', whose masses depend strongly on the functional, and whose real carriers often hop as small polarons."}}, "run_times": {"this_property": ["r²SCAN single point with band energies, 5 runs (24 atoms, 40 k-points): from 11 s (bands at 64 k-points) to 31 s (bands at 320 k-points) on 16 vCPUs (AMD EPYC), summing to 99 s.", "BoltzTraP2, band interpolation and Boltzmann transport (24 atoms, 6 bands, 349 irreducible k-points): 6 s on 4 vCPUs (AMD EPYC).", "Together these used 27 vCPU-minutes."]}}